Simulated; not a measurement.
{"formula": "Li2GeF6", "space_group": "P4_2/mnm", "property": "effective masses", "method": {"name": "r²SCAN without spin–orbit coupling or phonons, as the bare bands' conductivity masses, averaged over each edge's carriers at 300 K", "program": "The DFT code and BoltzTraP2 26.3.1", "known_error": "We have no test on bands as narrow as its holes', whose masses depend strongly on the functional, and whose real carriers often hop as small polarons, while in our tests the electrons' masses of 12 semiconductors were 8% off HSE06's."}, "notes": ["A carrier's mass is the harmonic mean over directions.", "The distance to the next band is the least at one k-point, among the states within 0.1 eV of the edge.", "The remaining notes are on the crystal's structure and ground state.", "The gap of a halide in r²SCAN is typically 25 to 35% too narrow, by our tests."], "structure": {"cell": {"a": 4.558, "c": 8.756}, "sites": [["Li", "4e", 0, 0, 0.3384], ["Ge", "2a", 0, 0, 0], ["F", "4f", 0.2805, 0.2805, 0], ["F", "8j", 0.3096, 0.3096, 0.3493]], "relaxed_in": "r²SCAN", "starting_structure": "a calculated one from the Materials Project"}, "values": {"electron_mass_mₑ": 0.86, "electron_masses_by_direction_mₑ": {"in the ab plane": 0.88, "along c": 0.82}, "electron_density_of_states_mass_mₑ": 0.85, "effective_density_of_conduction_states_at_300_K_per_cm3": 2e+19, "conduction_bottom_at": "Γ", "distance_to_the_next_conduction_band_eV": 0.88, "hole_mass_mₑ": 4.2, "hole_masses_by_direction_mₑ": {"in the ab plane": 3.8, "along c": 5.1}, "hole_density_of_states_mass_mₑ": 3.8, "effective_density_of_valence_states_at_300_K_per_cm3": 1.8e+20, "valence_top_at": "Γ", "distance_to_the_next_valence_band_eV": 0.06}, "ground_state": {"method": "r²SCAN", "program": "dft", "energy_above_hull_meV_per_atom": 0, "magnetic_order": "none"}, "run_times": {"this_property": ["r²SCAN single point with band energies (18 atoms, 75 k-points, bands at 40 k-points): 10 s on 4 vCPUs (AMD EPYC).", "r²SCAN single point with band energies, 4 runs (18 atoms, 75 k-points): from 6 s (bands at 67 k-points) to 11 s (bands at 320 k-points) on 16 vCPUs (AMD EPYC), summing to 31 s.", "BoltzTraP2, band interpolation and Boltzmann transport (18 atoms, 5 bands, 177 irreducible k-points): 5 s on 4 vCPUs (AMD EPYC).", "Together these used 9.3 vCPU-minutes."]}}